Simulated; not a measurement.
{"formula": "NaLiTl2Cl4", "space_group": "Imma", "property": "electric field gradients and quadrupole couplings", "method": {"name": "r²SCAN+rVV10", "program": "dft", "known_error": "In our tests on 74 crystals, 83 quadrupole couplings of various elements lay typically 10% from the measured ones, and within 25% four times in five, though small ones can be far off."}, "notes": ["The gradients are for atoms at rest. Vzz is the tensor's principal value of largest size. A coupling is the size of eQVzz/h, for the isotope's tabulated quadrupole moment Q (Stone, IAEA, INDC(NDS)-0833, 2021). A site's number counts its element's sites in the structure's order.", "Spin–orbit coupling is left out, which can move the gradients at and beside Tl. In our tests it moved some heavy elements' by next to nothing, and Bi's in Bi₂Se₃ by over half.", "We haven't compared a gradient at Tl1 and Tl2 with measurement, so the known error doesn't cover it.", "The remaining notes are on the crystal's structure and ground state.", "Without spin–orbit coupling, the gap in r²SCAN+rVV10 of a halide of Tl or Pb is typically about 10% too narrow.", "With spin–orbit coupling a gap in r²SCAN+rVV10 is usually too narrow, so it needn't be nearer the real one than the gap without."], "structure": {"cell": {"a": 8.243, "b": 8.385, "c": 11.733}, "sites": [["Na", "4a", 0, 0, 0], ["Li", "4c", 0.25, 0.25, 0.25], ["Tl", "4b", 0, 0, 0.5], ["Tl", "4d", 0.25, 0.25, 0.75], ["Cl", "8h", 0, 0.0373, 0.2375], ["Cl", "8i", 0.2233, 0.25, 0.0215]], "relaxed_in": "r²SCAN+rVV10", "starting_structure": "a calculated one from the Alexandria database"}, "values": {"sites": {"Na": {"Vzz_1e21_V_per_m2": -0.59, "asymmetry": 0.18, "isotope": "23Na", "quadrupole_coupling_size_MHz": 1.48, "highest_NQR_line_MHz": 0.746}, "Li": {"Vzz_1e21_V_per_m2": -0.049, "asymmetry": 0.39, "isotope": "7Li", "quadrupole_coupling_size_MHz": 0.047, "highest_NQR_line_MHz": 0.024}, "Tl1": {"Vzz_1e21_V_per_m2": 5.27, "asymmetry": 0.5}, "Tl2": {"Vzz_1e21_V_per_m2": 4.36, "asymmetry": 0.6}, "Cl1": {"Vzz_1e21_V_per_m2": -1.35, "asymmetry": 0.34, "Vzz_axis": "at 80° to its shortest bond (to Li)", "isotope": "35Cl", "quadrupole_coupling_size_MHz": 2.67, "highest_NQR_line_MHz": 1.36}, "Cl2": {"Vzz_1e21_V_per_m2": 1.34, "asymmetry": 0.78, "Vzz_axis": "towards a neighbouring Li", "isotope": "35Cl", "quadrupole_coupling_size_MHz": 2.64, "highest_NQR_line_MHz": 1.45}}}, "ground_state": {"method": "r²SCAN+rVV10", "program": "dft", "energy_above_hull_meV_per_atom": 69, "magnetic_order": "none"}, "notes_on_the_results": {"notes": ["By Löwdin's projections, Cl1's p orbital along the axis of Vzz holds 1.86 electrons, and the two across it 1.86 each on average; Cl2's p orbital along the axis of Vzz holds 1.86 electrons, and the two across it 1.86 each on average. These counts move charge from anions to cations, so they compare only between sites with like neighbours, and to about 0.03 electron. In our tests an imbalance of under 0.2 electron followed the gradient poorly."]}, "run_times": {"this_property": ["r²SCAN+rVV10 single point with electric field gradients (16 atoms, 5×5×5 k-mesh): 9 s on 16 vCPUs (Intel Xeon).", "r²SCAN+rVV10 single point (16 atoms, 5×5×5 k-mesh): 47 s on 16 vCPUs (Intel Xeon).", "Together these used 15 vCPU-minutes."]}}